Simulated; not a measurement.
{"material": "amorphous Hf₀.₆Al₀.₄O₁.₈ on GaN", "family": "amorphous insulators on GaN and silicon carbide", "design": {"channel": "GaN", "host": "Hf", "guest": "Al", "share": 0.4, "nitrogen": 0}, "what": "one periodic stack of amorphous Hf₀.₆Al₀.₄O₁.₈ and GaN(0001), with two interfaces", "formula": "Al16Ga120Hf24H18N120O81", "method": "Quenched from the melt with the learned potential PET-MAD, and partly relaxed in r²SCAN with the channel's inner planes held. The barriers use this stack's line-up, HSE06 edges for the channel, and dielectric-dependent PBE0 edges for the vibrating glass. The channel is two mirrored halves, whose backs are capped with hydrogen and face each other across a gap.", "check_against_measurements": {"summary": "Barriers for holes were compared with 18 photoemission values from three groups, mostly of simple oxides on GaN. A change of insulator within one group's values was 0.63 eV off, against 1.03 eV for predicting no change, but among the metal oxides alone it was hardly better than predicting no change. Barriers for electrons failed the same check (1.6 eV off, no better than no change), and oxynitrides, the interface's own dipole and the other properties are unchecked.", "properties": {"barrier for holes": {"bar": "missed, with an error in a change of 0.63 eV, where 0.5 was allowed and predicting no change gives 1.03", "least_change_taken_as_resolved": "0.65 eV"}}, "failed": {"barrier for electrons": "an error in a change of 1.63 eV, against a bar of 0.50 and 1.60 for predicting no change"}}, "known_limit": "Against 12 measured cases on GaN and SiC, ten of this method's conduction edges were within about 0.8 eV, as often high as low. MgO's was about 3 eV too low, and that of an oxide of Al and Ti 1.5 eV too high. So a change in the barrier for electrons between insulators was no better than predicting none.", "caveats": ["By our own rule, a cell is partly crystallised if its cations' strongest Bragg peak is over half a perfect crystal's. Glassy ones have 0.15 to 0.4 of it, and some lie between.", "The hybrid's gaps of these glasses can miss those of real films by about 2 eV either way. Silica's is 9.9 eV against a measured 8.9 (Afanas'ev and Stesmans, 2000), and MgO's barriers on GaN are 2.3 eV for holes and 0.1 for electrons, against a measured 1.2 and 2.8 (Supardan and colleagues, 2019)."], "against_photoemission": "This very pair wasn't compared. In the check's HfO₂ on GaN, the barrier for holes is 0.31 eV above the median of 2 series of measurements (whose values span 1.3 eV). This design may miss by another amount.", "quench_ps": 13.8, "partly_crystallised": false, "strongest_bragg_peak_of_the_cations": 0.284, "barriers_ev": {"electrons": 2.433, "holes": 0.998}, "r2scan_gap_at_one_k_point_ev": 2.254, "largest_force_left_ev_angstrom": 0.074, "structure_from_learned_potential": {"lattice_angstrom": [[9.567, 5.524, 0.0], [-9.567, 5.524, 0.0], [0.0, 0.0, 45.768]], "sites_fractional": [["Ga", 0.9969, 0.4972, 0.6136], ["Ga", 0.1682, 0.8311, 0.6089], ["Ga", 0.0028, 0.9976, 0.6119], ["Ga", 0.1654, 0.3262, 0.6135], ["Ga", 0.3332, 0.6621, 0.6117], ["Ga", 0.3318, 0.1614, 0.6123], ["Ga", 0.4998, 0.4963, 0.614], ["Ga", 0.6705, 0.8291, 0.6124], ["Ga", 0.5051, 0.9963, 0.6118], ["Ga", 0.6681, 0.3394, 0.6119], ["Ga", 0.8345, 0.6619, 0.6139], ["Ga", 0.8387, 0.1684, 0.6139], ["N", 0.1664, 0.661, 0.5987], ["N", 0.3401, 0.0, 0.5981], ["N", 0.1671, 0.162, 0.5979], ["N", 0.3312, 0.495, 0.5995], ["N", 0.5025, 0.828, 0.5983], ["N", 0.495, 0.3296, 0.5987], ["N", 0.6664, 0.6607, 0.5993], ["N", 0.8354, 0.0011, 0.5993], ["N", 0.6708, 0.1685, 0.6008], ["N", 0.8366, 0.5015, 0.5975], ["N", 0.9996, 0.8303, 0.5984], ["N", 0.0017, 0.3319, 0.5994], ["Ga", 0.1662, 0.6647, 0.556], ["Ga", 0.3348, 0.0011, 0.5557], ["Ga", 0.1669, 0.1663, 0.5559], ["Ga", 0.3331, 0.4988, 0.5566], ["Ga", 0.5003, 0.8323, 0.5559], ["Ga", 0.499, 0.3332, 0.5563], ["Ga", 0.6666, 0.6652, 0.5566], ["Ga", 0.8337, 0.0006, 0.5564], ["Ga", 0.6678, 0.1675, 0.5567], ["Ga", 0.8343, 0.501, 0.5559], ["Ga", 0.9989, 0.8326, 0.5559], ["Ga", 0.0004, 0.3333, 0.5567], ["N", 0.0, 0.5, 0.5423], ["N", 0.1667, 0.8333, 0.5423], ["N", 0.0, 0.0, 0.5423], ["N", 0.1667, 0.3333, 0.5423], ["N", 0.3333, 0.6667, 0.5423], ["N", 0.3333, 0.1667, 0.5423], ["N", 0.5, 0.5, 0.5423], ["N", 0.6667, 0.8333, 0.5423], ["N", 0.5, 0.0, 0.5423], ["N", 0.6667, 0.3333, 0.5423], ["N", 0.8333, 0.6667, 0.5423], ["N", 0.8333, 0.1667, 0.5423], ["Ga", 0.0, 0.5, 0.4995], ["Ga", 0.1667, 0.8333, 0.4995], ["Ga", 0.0, 0.0, 0.4995], ["Ga", 0.1667, 0.3333, 0.4995], ["Ga", 0.3333, 0.6667, 0.4995], ["Ga", 0.3333, 0.1667, 0.4995], ["Ga", 0.5, 0.5, 0.4995], ["Ga", 0.6667, 0.8333, 0.4995], ["Ga", 0.5, 0.0, 0.4995], ["Ga", 0.6667, 0.3333, 0.4995], ["Ga", 0.8333, 0.6667, 0.4995], ["Ga", 0.8333, 0.1667, 0.4995], ["N", 0.1667, 0.6667, 0.4856], ["N", 0.3333, 1.0, 0.4856], ["N", 0.1667, 0.1667, 0.4856], ["N", 0.3333, 0.5, 0.4856], ["N", 0.5, 0.8333, 0.4856], ["N", 0.5, 0.3333, 0.4856], ["N", 0.6667, 0.6667, 0.4856], ["N", 0.8333, 1.0, 0.4856], ["N", 0.6667, 0.1667, 0.4856], ["N", 0.8333, 0.5, 0.4856], ["N", 0.0, 0.8333, 0.4856], ["N", 1.0, 0.3333, 0.4856], ["Ga", 0.1667, 0.6667, 0.4428], ["Ga", 0.3333, 1.0, 0.4428], ["Ga", 0.1667, 0.1667, 0.4428], ["Ga", 0.3333, 0.5, 0.4428], ["Ga", 0.5, 0.8333, 0.4428], ["Ga", 0.5, 0.3333, 0.4428], ["Ga", 0.6667, 0.6667, 0.4428], ["Ga", 0.8333, 1.0, 0.4428], ["Ga", 0.6667, 0.1667, 0.4428], ["Ga", 0.8333, 0.5, 0.4428], ["Ga", 0.0, 0.8333, 0.4428], ["Ga", 1.0, 0.3333, 0.4428], ["N", 0.0, 0.5, 0.4288], ["N", 0.1667, 0.8333, 0.4288], ["N", 0.0, 0.0, 0.4288], ["N", 0.1667, 0.3333, 0.4288], ["N", 0.3333, 0.6667, 0.4288], ["N", 0.3333, 0.1667, 0.4288], ["N", 0.5, 0.5, 0.4288], ["N", 0.6667, 0.8333, 0.4288], ["N", 0.5, 0.0, 0.4288], ["N", 0.6667, 0.3333, 0.4288], ["N", 0.8333, 0.6667, 0.4288], ["N", 0.8333, 0.1667, 0.4288], ["Ga", 0.0, 0.5, 0.3861], ["Ga", 0.1667, 0.8333, 0.3861], ["Ga", 0.0, 0.0, 0.3861], ["Ga", 0.1667, 0.3333, 0.3861], ["Ga", 0.3333, 0.6667, 0.3861], ["Ga", 0.3333, 0.1667, 0.3861], ["Ga", 0.5, 0.5, 0.3861], ["Ga", 0.6667, 0.8333, 0.3861], ["Ga", 0.5, 0.0, 0.3861], ["Ga", 0.6667, 0.3333, 0.3861], ["Ga", 0.8333, 0.6667, 0.3861], ["Ga", 0.8333, 0.1667, 0.3861], ["N", 0.1667, 0.6667, 0.3721], ["N", 0.3333, 1.0, 0.3721], ["N", 0.1667, 0.1667, 0.3721], ["N", 0.3333, 0.5, 0.3721], ["N", 0.5, 0.8333, 0.3721], ["N", 0.5, 0.3333, 0.3721], ["N", 0.6667, 0.6667, 0.3721], ["N", 0.8333, 1.0, 0.3721], ["N", 0.6667, 0.1667, 0.3721], ["N", 0.8333, 0.5, 0.3721], ["N", 0.0, 0.8333, 0.3721], ["N", 1.0, 0.3333, 0.3721], ["H", 0.3333, 1.0, 0.3498], ["H", 0.1667, 0.1667, 0.3498], ["H", 0.3333, 0.5, 0.3498], ["H", 0.5, 0.8333, 0.3498], ["H", 0.6667, 0.6667, 0.3498], ["H", 0.6667, 0.1667, 0.3498], ["H", 0.8333, 0.5, 0.3498], ["H", 0.0, 0.8333, 0.3498], ["H", 1.0, 0.3333, 0.3498], ["Ga", 0.9922, 0.4907, 0.0007], ["Ga", 0.1629, 0.8347, 0.0003], ["Ga", 0.0016, 0.0041, 0.999], ["Ga", 0.1726, 0.3375, 0.9967], ["Ga", 0.326, 0.664, 0.9995], ["Ga", 0.3331, 0.1649, 0.0004], ["Ga", 0.4983, 0.5006, 0.0008], ["Ga", 0.6647, 0.8309, 0.001], ["Ga", 0.4962, 0.9949, 1.0], ["Ga", 0.664, 0.3295, 0.0015], ["Ga", 0.8319, 0.6644, 0.9988], ["Ga", 0.8355, 0.1632, 0.0033], ["N", 0.1577, 0.6641, 0.0137], ["N", 0.3301, 0.9972, 0.0146], ["N", 0.1672, 0.1702, 0.0131], ["N", 0.3334, 0.5019, 0.0137], ["N", 0.4955, 0.828, 0.0141], ["N", 0.4987, 0.3325, 0.0141], ["N", 0.6678, 0.6638, 0.0139], ["N", 0.8343, 0.9964, 0.0153], ["N", 0.6644, 0.1631, 0.0141], ["N", 0.8302, 0.499, 0.0141], ["N", 0.9949, 0.8327, 0.0127], ["N", 0.0049, 0.3314, 0.0144], ["Ga", 0.1657, 0.6666, 0.0565], ["Ga", 0.333, 0.9997, 0.0569], ["Ga", 0.1665, 0.1678, 0.056], ["Ga", 0.3328, 0.5, 0.0564], ["Ga", 0.4992, 0.8323, 0.0566], ["Ga", 0.4996, 0.3332, 0.0568], ["Ga", 0.6672, 0.6662, 0.0567], ["Ga", 0.834, 0.9991, 0.0573], ["Ga", 0.6659, 0.1658, 0.057], ["Ga", 0.8334, 0.5005, 0.0569], ["Ga", 0.9991, 0.8334, 0.0563], ["Ga", 0.0021, 0.3335, 0.0568], ["N", 0.0, 0.5, 0.0707], ["N", 0.1667, 0.8333, 0.0707], ["N", 0.0, 0.0, 0.0707], ["N", 0.1667, 0.3333, 0.0707], ["N", 0.3333, 0.6667, 0.0707], ["N", 0.3333, 0.1667, 0.0707], ["N", 0.5, 0.5, 0.0707], ["N", 0.6667, 0.8333, 0.0707], ["N", 0.5, 0.0, 0.0707], ["N", 0.6667, 0.3333, 0.0707], ["N", 0.8333, 0.6667, 0.0707], ["N", 0.8333, 0.1667, 0.0707], ["Ga", 0.0, 0.5, 0.1135], ["Ga", 0.1667, 0.8333, 0.1135], ["Ga", 0.0, 0.0, 0.1135], ["Ga", 0.1667, 0.3333, 0.1135], ["Ga", 0.3333, 0.6667, 0.1135], ["Ga", 0.3333, 0.1667, 0.1135], ["Ga", 0.5, 0.5, 0.1135], ["Ga", 0.6667, 0.8333, 0.1135], ["Ga", 0.5, 0.0, 0.1135], ["Ga", 0.6667, 0.3333, 0.1135], ["Ga", 0.8333, 0.6667, 0.1135], ["Ga", 0.8333, 0.1667, 0.1135], ["N", 0.1667, 0.6667, 0.1275], ["N", 0.3333, 1.0, 0.1275], ["N", 0.1667, 0.1667, 0.1275], ["N", 0.3333, 0.5, 0.1275], ["N", 0.5, 0.8333, 0.1275], ["N", 0.5, 0.3333, 0.1275], ["N", 0.6667, 0.6667, 0.1275], ["N", 0.8333, 1.0, 0.1275], ["N", 0.6667, 0.1667, 0.1275], ["N", 0.8333, 0.5, 0.1275], ["N", 0.0, 0.8333, 0.1275], ["N", 1.0, 0.3333, 0.1275], ["Ga", 0.1667, 0.6667, 0.1702], ["Ga", 0.3333, 1.0, 0.1702], ["Ga", 0.1667, 0.1667, 0.1702], ["Ga", 0.3333, 0.5, 0.1702], ["Ga", 0.5, 0.8333, 0.1702], ["Ga", 0.5, 0.3333, 0.1702], ["Ga", 0.6667, 0.6667, 0.1702], ["Ga", 0.8333, 1.0, 0.1702], ["Ga", 0.6667, 0.1667, 0.1702], ["Ga", 0.8333, 0.5, 0.1702], ["Ga", 0.0, 0.8333, 0.1702], ["Ga", 1.0, 0.3333, 0.1702], ["N", 0.0, 0.5, 0.1842], ["N", 0.1667, 0.8333, 0.1842], ["N", 0.0, 0.0, 0.1842], ["N", 0.1667, 0.3333, 0.1842], ["N", 0.3333, 0.6667, 0.1842], ["N", 0.3333, 0.1667, 0.1842], ["N", 0.5, 0.5, 0.1842], ["N", 0.6667, 0.8333, 0.1842], ["N", 0.5, 0.0, 0.1842], ["N", 0.6667, 0.3333, 0.1842], ["N", 0.8333, 0.6667, 0.1842], ["N", 0.8333, 0.1667, 0.1842], ["Ga", 0.0, 0.5, 0.227], ["Ga", 0.1667, 0.8333, 0.227], ["Ga", 0.0, 0.0, 0.227], ["Ga", 0.1667, 0.3333, 0.227], ["Ga", 0.3333, 0.6667, 0.227], ["Ga", 0.3333, 0.1667, 0.227], ["Ga", 0.5, 0.5, 0.227], ["Ga", 0.6667, 0.8333, 0.227], ["Ga", 0.5, 0.0, 0.227], ["Ga", 0.6667, 0.3333, 0.227], ["Ga", 0.8333, 0.6667, 0.227], ["Ga", 0.8333, 0.1667, 0.227], ["N", 0.1667, 0.6667, 0.241], ["N", 0.3333, 1.0, 0.241], ["N", 0.1667, 0.1667, 0.241], ["N", 0.3333, 0.5, 0.241], ["N", 0.5, 0.8333, 0.241], ["N", 0.5, 0.3333, 0.241], ["N", 0.6667, 0.6667, 0.241], ["N", 0.8333, 1.0, 0.241], ["N", 0.6667, 0.1667, 0.241], ["N", 0.8333, 0.5, 0.241], ["N", 0.0, 0.8333, 0.241], ["N", 1.0, 0.3333, 0.241], ["H", 0.3333, 1.0, 0.2633], ["H", 0.1667, 0.1667, 0.2633], ["H", 0.3333, 0.5, 0.2633], ["H", 0.5, 0.8333, 0.2633], ["H", 0.6667, 0.6667, 0.2633], ["H", 0.6667, 0.1667, 0.2633], ["H", 0.8333, 0.5, 0.2633], ["H", 0.0, 0.8333, 0.2633], ["H", 1.0, 0.3333, 0.2633], ["Al", 0.6562, 0.4826, 0.9463], ["Hf", 0.8982, 0.312, 0.8167], ["O", 0.8588, 0.4954, 0.8258], ["O", 0.6649, 0.3973, 0.6482], ["Al", 0.9978, 0.731, 0.9345], ["Hf", 0.5238, 0.1818, 0.7196], ["O", 0.297, 0.9641, 0.8398], ["O", 0.8575, 0.1748, 0.6583], ["O", 0.3026, 0.967, 0.9075], ["Hf", 0.9455, 0.7706, 0.7386], ["O", 0.5161, 0.7317, 0.8443], ["Hf", 0.7807, 0.259, 0.9371], ["O", 0.7208, 0.1543, 0.8298], ["O", 0.2102, 0.3839, 0.9566], ["O", 0.6227, 0.4644, 0.8599], ["O", 0.2143, 0.4199, 0.7533], ["O", 0.7221, 0.6742, 0.6999], ["O", 0.2732, 0.6517, 0.9605], ["Hf", 0.3184, 0.8297, 0.9367], ["O", 0.4382, 0.1787, 0.8706], ["Al", 0.9025, 0.3416, 0.6762], ["O", 0.7009, 0.2694, 0.8938], ["O", 0.9439, 0.3268, 0.9115], ["O", 0.7053, 0.0554, 0.9161], ["O", 0.95, 0.1888, 0.7972], ["O", 0.7609, 0.9582, 0.8582], ["O", 0.5917, 0.0577, 0.7074], ["O", 0.5336, 0.3627, 0.6989], ["O", 0.0029, 0.9905, 0.653], ["Hf", 0.1133, 0.4863, 0.9334], ["O", 0.3243, 0.4787, 0.6988], ["O", 0.8618, 0.68, 0.7791], ["O", 0.9636, 0.4782, 0.6526], ["O", 0.7809, 0.8196, 0.7477], ["Al", 0.0051, 0.1357, 0.6735], ["O", 0.0932, 0.6534, 0.9211], ["O", 0.8297, 0.1435, 0.9633], ["O", 0.3036, 0.8906, 0.6973], ["O", 0.9521, 0.4306, 0.9619], ["Hf", 0.7825, 0.1422, 0.8766], ["O", 0.8906, 0.5766, 0.7232], ["O", 0.3726, 0.4959, 0.8064], ["Al", 0.7667, 0.5773, 0.8391], ["O", 0.1499, 0.285, 0.6526], ["O", 0.6859, 0.836, 0.9621], ["Hf", 0.1885, 0.0468, 0.9318], ["O", 0.0115, 0.0195, 0.9577], ["O", 0.2176, 0.4434, 0.9015], ["O", 0.0091, 0.3784, 0.7079], ["O", 0.6542, 0.6063, 0.8149], ["Hf", 0.3395, 0.3098, 0.681], ["Al", 0.9537, 0.6, 0.7955], ["Al", 0.1637, 0.3791, 0.7183], ["O", 0.4184, 0.0968, 0.7591], ["O", 0.3236, 0.1552, 0.961], ["Al", 0.433, 0.6167, 0.6757], ["O", 0.5173, 0.5045, 0.9601], ["O", 0.1439, 0.8485, 0.9587], ["O", 0.3108, 0.1479, 0.6534], ["O", 0.511, 0.9601, 0.6519], ["Hf", 0.2747, 0.9066, 0.7958], ["O", 0.7166, 0.8839, 0.7949], ["O", 0.3128, 0.1316, 0.7097], ["Hf", 0.3047, 0.1605, 0.8367], ["O", 0.1379, 0.2148, 0.7029], ["O", 0.0232, 0.0484, 0.7519], ["Hf", 0.1211, 0.259, 0.8781], ["O", 0.5399, 0.9728, 0.8668], ["O", 0.6966, 0.8356, 0.6522], ["O", 0.4522, 0.905, 0.7987], ["O", 0.6731, 0.3411, 0.9602], ["O", 0.0115, 0.8663, 0.9109], ["O", 0.2019, 0.8439, 0.6482], ["Hf", 0.8592, 0.0471, 0.7671], ["Al", 0.3961, 0.0015, 0.8734], ["O", 0.2451, 0.226, 0.9099], ["Hf", 0.4766, 0.5267, 0.842], ["Al", 0.6289, 0.7093, 0.7263], ["Hf", 0.1917, 0.9663, 0.6809], ["O", 0.3858, 0.3126, 0.7606], ["O", 0.9756, 0.2911, 0.8548], ["Al", 0.7041, 0.7129, 0.7834], ["O", 0.7498, 0.8272, 0.9055], ["O", 0.3418, 0.6791, 0.6541], ["Al", 0.3409, 0.8329, 0.6655], ["O", 0.8136, 0.1749, 0.7466], ["O", 0.9412, 0.4463, 0.7786], ["Hf", 0.919, 0.9075, 0.875], ["O", 0.8425, 0.6823, 0.6539], ["O", 0.8305, 0.6339, 0.9541], ["O", 0.3027, 0.3344, 0.8536], ["O", 0.2211, 0.0671, 0.7969], ["Hf", 0.6642, 0.9674, 0.6819], ["O", 0.4823, 0.5789, 0.8908], ["O", 0.101, 0.0746, 0.8576], ["Hf", 0.8572, 0.3711, 0.7394], ["Hf", 0.601, 0.9264, 0.8248], ["Hf", 0.7383, 0.5045, 0.6836], ["Al", 0.5844, 0.3279, 0.8841], ["Hf", 0.2197, 0.104, 0.7535], ["O", 0.4817, 0.2738, 0.8137], ["Hf", 0.3763, 0.4275, 0.9236], ["O", 0.7588, 0.3299, 0.6972], ["O", 0.8498, 0.9914, 0.6938], ["O", 0.1266, 0.7194, 0.8003], ["Hf", 0.8232, 0.9808, 0.9377], ["O", 0.1438, 0.8867, 0.7524], ["O", 0.4663, 0.9679, 0.9611], ["Al", 0.3717, 0.4651, 0.7698], ["O", 0.5396, 0.7628, 0.7005], ["O", 0.9489, 0.0987, 0.8981], ["O", 0.4069, 0.7743, 0.9078], ["O", 0.0008, 0.8596, 0.698], ["Al", 0.8464, 0.8296, 0.6738], ["O", 0.5525, 0.3997, 0.9155], ["O", 0.4645, 0.4984, 0.6543], ["O", 0.6525, 0.3179, 0.7524], ["Al", 0.5063, 0.2679, 0.7772], ["O", 0.8762, 0.743, 0.8527], ["O", 0.5454, 0.6102, 0.7577], ["Hf", 0.5665, 0.791, 0.8872]]}, "structure_after_r2scan": {"lattice_angstrom": [[9.567, 5.524, 0.0], [-9.567, 5.524, 0.0], [0.0, 0.0, 45.768]], "sites_fractional": [["Ga", 0.9991, 0.4998, 0.6131], ["Ga", 0.1687, 0.8325, 0.61], ["Ga", 0.0041, 0.0007, 0.6121], ["Ga", 0.1663, 0.3291, 0.613], ["Ga", 0.3347, 0.6668, 0.6125], ["Ga", 0.3324, 0.165, 0.6123], ["Ga", 0.5011, 0.4996, 0.6146], ["Ga", 0.6711, 0.8313, 0.6127], ["Ga", 0.5077, 0.0007, 0.6114], ["Ga", 0.6685, 0.3421, 0.6118], ["Ga", 0.834, 0.6629, 0.6147], ["Ga", 0.84, 0.172, 0.6139], ["N", 0.1686, 0.665, 0.5988], ["N", 0.34, 0.0019, 0.5985], ["N", 0.1677, 0.1643, 0.5977], ["N", 0.3328, 0.4994, 0.5999], ["N", 0.5037, 0.8313, 0.5985], ["N", 0.4953, 0.3327, 0.5986], ["N", 0.6673, 0.6633, 0.5994], ["N", 0.8364, 0.0037, 0.5996], ["N", 0.6727, 0.1723, 0.6004], ["N", 0.8377, 0.5042, 0.5976], ["N", 0.0007, 0.8323, 0.5991], ["N", 0.0025, 0.3338, 0.599], ["Ga", 0.1666, 0.6655, 0.5561], ["Ga", 0.3346, 0.0012, 0.5559], ["Ga", 0.1668, 0.1665, 0.5558], ["Ga", 0.3334, 0.4997, 0.5569], ["Ga", 0.5005, 0.8324, 0.556], ["Ga", 0.4989, 0.3337, 0.5563], ["Ga", 0.6667, 0.6654, 0.5568], ["Ga", 0.8338, 0.001, 0.5566], ["Ga", 0.6683, 0.1682, 0.5566], ["Ga", 0.8344, 0.5016, 0.556], ["Ga", 0.999, 0.8326, 0.5564], ["Ga", 0.0004, 0.3335, 0.5565], ["N", 0.0, 0.5, 0.5423], ["N", 0.1667, 0.8333, 0.5423], ["N", 0.0, 0.0, 0.5423], ["N", 0.1667, 0.3333, 0.5423], ["N", 0.3333, 0.6667, 0.5423], ["N", 0.3333, 0.1667, 0.5423], ["N", 0.5, 0.5, 0.5423], ["N", 0.6667, 0.8333, 0.5423], ["N", 0.5, 0.0, 0.5423], ["N", 0.6667, 0.3333, 0.5423], ["N", 0.8333, 0.6667, 0.5423], ["N", 0.8333, 0.1667, 0.5423], ["Ga", 0.0, 0.5, 0.4995], ["Ga", 0.1667, 0.8333, 0.4995], ["Ga", 0.0, 0.0, 0.4995], ["Ga", 0.1667, 0.3333, 0.4995], ["Ga", 0.3333, 0.6667, 0.4995], ["Ga", 0.3333, 0.1667, 0.4995], ["Ga", 0.5, 0.5, 0.4995], ["Ga", 0.6667, 0.8333, 0.4995], ["Ga", 0.5, 0.0, 0.4995], ["Ga", 0.6667, 0.3333, 0.4995], ["Ga", 0.8333, 0.6667, 0.4995], ["Ga", 0.8333, 0.1667, 0.4995], ["N", 0.1667, 0.6667, 0.4856], ["N", 0.3333, 1.0, 0.4856], ["N", 0.1667, 0.1667, 0.4856], ["N", 0.3333, 0.5, 0.4856], ["N", 0.5, 0.8333, 0.4856], ["N", 0.5, 0.3333, 0.4856], ["N", 0.6667, 0.6667, 0.4856], ["N", 0.8333, 1.0, 0.4856], ["N", 0.6667, 0.1667, 0.4856], ["N", 0.8333, 0.5, 0.4856], ["N", 0.0, 0.8333, 0.4856], ["N", 1.0, 0.3333, 0.4856], ["Ga", 0.1667, 0.6667, 0.4428], ["Ga", 0.3333, 1.0, 0.4428], ["Ga", 0.1667, 0.1667, 0.4428], ["Ga", 0.3333, 0.5, 0.4428], ["Ga", 0.5, 0.8333, 0.4428], ["Ga", 0.5, 0.3333, 0.4428], ["Ga", 0.6667, 0.6667, 0.4428], ["Ga", 0.8333, 1.0, 0.4428], ["Ga", 0.6667, 0.1667, 0.4428], ["Ga", 0.8333, 0.5, 0.4428], ["Ga", 0.0, 0.8333, 0.4428], ["Ga", 1.0, 0.3333, 0.4428], ["N", 0.0, 0.5, 0.4288], ["N", 0.1667, 0.8333, 0.4288], ["N", 0.0, 0.0, 0.4288], ["N", 0.1667, 0.3333, 0.4288], ["N", 0.3333, 0.6667, 0.4288], ["N", 0.3333, 0.1667, 0.4288], ["N", 0.5, 0.5, 0.4288], ["N", 0.6667, 0.8333, 0.4288], ["N", 0.5, 0.0, 0.4288], ["N", 0.6667, 0.3333, 0.4288], ["N", 0.8333, 0.6667, 0.4288], ["N", 0.8333, 0.1667, 0.4288], ["Ga", 0.0, 0.5, 0.3861], ["Ga", 0.1667, 0.8333, 0.3861], ["Ga", 0.0, 0.0, 0.3861], ["Ga", 0.1667, 0.3333, 0.3861], ["Ga", 0.3333, 0.6667, 0.3861], ["Ga", 0.3333, 0.1667, 0.3861], ["Ga", 0.5, 0.5, 0.3861], ["Ga", 0.6667, 0.8333, 0.3861], ["Ga", 0.5, 0.0, 0.3861], ["Ga", 0.6667, 0.3333, 0.3861], ["Ga", 0.8333, 0.6667, 0.3861], ["Ga", 0.8333, 0.1667, 0.3861], ["N", 0.1667, 0.6667, 0.3721], ["N", 0.3333, 1.0, 0.3721], ["N", 0.1667, 0.1667, 0.3721], ["N", 0.3333, 0.5, 0.3721], ["N", 0.5, 0.8333, 0.3721], ["N", 0.5, 0.3333, 0.3721], ["N", 0.6667, 0.6667, 0.3721], ["N", 0.8333, 1.0, 0.3721], ["N", 0.6667, 0.1667, 0.3721], ["N", 0.8333, 0.5, 0.3721], ["N", 0.0, 0.8333, 0.3721], ["N", 1.0, 0.3333, 0.3721], ["H", 0.3333, 1.0, 0.3498], ["H", 0.1667, 0.1667, 0.3498], ["H", 0.3333, 0.5, 0.3498], ["H", 0.5, 0.8333, 0.3498], ["H", 0.6667, 0.6667, 0.3498], ["H", 0.6667, 0.1667, 0.3498], ["H", 0.8333, 0.5, 0.3498], ["H", 0.0, 0.8333, 0.3498], ["H", 1.0, 0.3333, 0.3498], ["Ga", 0.9925, 0.4924, 0.0007], ["Ga", 0.1624, 0.8362, 0.0004], ["Ga", 0.0017, 0.0063, 0.9993], ["Ga", 0.1723, 0.3392, 0.9968], ["Ga", 0.3253, 0.6653, 0.9995], ["Ga", 0.3328, 0.1661, 0.0005], ["Ga", 0.4979, 0.5022, 0.001], ["Ga", 0.6652, 0.8326, 0.0011], ["Ga", 0.4956, 0.9961, 0.0001], ["Ga", 0.6638, 0.3317, 0.0017], ["Ga", 0.8321, 0.6661, 0.9989], ["Ga", 0.8355, 0.165, 0.0033], ["N", 0.1575, 0.6658, 0.0139], ["N", 0.3298, 0.9985, 0.0148], ["N", 0.1675, 0.172, 0.0134], ["N", 0.3332, 0.5035, 0.0138], ["N", 0.4956, 0.8291, 0.014], ["N", 0.4984, 0.3341, 0.0143], ["N", 0.6679, 0.6652, 0.014], ["N", 0.8344, 0.9983, 0.0155], ["N", 0.6643, 0.1649, 0.0141], ["N", 0.8305, 0.5007, 0.0142], ["N", 0.9947, 0.8344, 0.013], ["N", 0.0049, 0.3331, 0.0145], ["Ga", 0.1655, 0.6668, 0.0565], ["Ga", 0.3329, 0.9998, 0.0569], ["Ga", 0.1665, 0.1681, 0.056], ["Ga", 0.3327, 0.5002, 0.0564], ["Ga", 0.4991, 0.8324, 0.0565], ["Ga", 0.4994, 0.3333, 0.0568], ["Ga", 0.6673, 0.6664, 0.0566], ["Ga", 0.834, 0.9994, 0.0572], ["Ga", 0.6657, 0.166, 0.0569], ["Ga", 0.8334, 0.5008, 0.0568], ["Ga", 0.9989, 0.8335, 0.0562], ["Ga", 0.0022, 0.3337, 0.0568], ["N", 0.0, 0.5, 0.0707], ["N", 0.1667, 0.8333, 0.0707], ["N", 0.0, 0.0, 0.0707], ["N", 0.1667, 0.3333, 0.0707], ["N", 0.3333, 0.6667, 0.0707], ["N", 0.3333, 0.1667, 0.0707], ["N", 0.5, 0.5, 0.0707], ["N", 0.6667, 0.8333, 0.0707], ["N", 0.5, 0.0, 0.0707], ["N", 0.6667, 0.3333, 0.0707], ["N", 0.8333, 0.6667, 0.0707], ["N", 0.8333, 0.1667, 0.0707], ["Ga", 0.0, 0.5, 0.1135], ["Ga", 0.1667, 0.8333, 0.1135], ["Ga", 0.0, 0.0, 0.1135], ["Ga", 0.1667, 0.3333, 0.1135], ["Ga", 0.3333, 0.6667, 0.1135], ["Ga", 0.3333, 0.1667, 0.1135], ["Ga", 0.5, 0.5, 0.1135], ["Ga", 0.6667, 0.8333, 0.1135], ["Ga", 0.5, 0.0, 0.1135], ["Ga", 0.6667, 0.3333, 0.1135], ["Ga", 0.8333, 0.6667, 0.1135], ["Ga", 0.8333, 0.1667, 0.1135], ["N", 0.1667, 0.6667, 0.1275], ["N", 0.3333, 1.0, 0.1275], ["N", 0.1667, 0.1667, 0.1275], ["N", 0.3333, 0.5, 0.1275], ["N", 0.5, 0.8333, 0.1275], ["N", 0.5, 0.3333, 0.1275], ["N", 0.6667, 0.6667, 0.1275], ["N", 0.8333, 1.0, 0.1275], ["N", 0.6667, 0.1667, 0.1275], ["N", 0.8333, 0.5, 0.1275], ["N", 0.0, 0.8333, 0.1275], ["N", 1.0, 0.3333, 0.1275], ["Ga", 0.1667, 0.6667, 0.1702], ["Ga", 0.3333, 1.0, 0.1702], ["Ga", 0.1667, 0.1667, 0.1702], ["Ga", 0.3333, 0.5, 0.1702], ["Ga", 0.5, 0.8333, 0.1702], ["Ga", 0.5, 0.3333, 0.1702], ["Ga", 0.6667, 0.6667, 0.1702], ["Ga", 0.8333, 1.0, 0.1702], ["Ga", 0.6667, 0.1667, 0.1702], ["Ga", 0.8333, 0.5, 0.1702], ["Ga", 0.0, 0.8333, 0.1702], ["Ga", 1.0, 0.3333, 0.1702], ["N", 0.0, 0.5, 0.1842], ["N", 0.1667, 0.8333, 0.1842], ["N", 0.0, 0.0, 0.1842], ["N", 0.1667, 0.3333, 0.1842], ["N", 0.3333, 0.6667, 0.1842], ["N", 0.3333, 0.1667, 0.1842], ["N", 0.5, 0.5, 0.1842], ["N", 0.6667, 0.8333, 0.1842], ["N", 0.5, 0.0, 0.1842], ["N", 0.6667, 0.3333, 0.1842], ["N", 0.8333, 0.6667, 0.1842], ["N", 0.8333, 0.1667, 0.1842], ["Ga", 0.0, 0.5, 0.227], ["Ga", 0.1667, 0.8333, 0.227], ["Ga", 0.0, 0.0, 0.227], ["Ga", 0.1667, 0.3333, 0.227], ["Ga", 0.3333, 0.6667, 0.227], ["Ga", 0.3333, 0.1667, 0.227], ["Ga", 0.5, 0.5, 0.227], ["Ga", 0.6667, 0.8333, 0.227], ["Ga", 0.5, 0.0, 0.227], ["Ga", 0.6667, 0.3333, 0.227], ["Ga", 0.8333, 0.6667, 0.227], ["Ga", 0.8333, 0.1667, 0.227], ["N", 0.1667, 0.6667, 0.241], ["N", 0.3333, 1.0, 0.241], ["N", 0.1667, 0.1667, 0.241], ["N", 0.3333, 0.5, 0.241], ["N", 0.5, 0.8333, 0.241], ["N", 0.5, 0.3333, 0.241], ["N", 0.6667, 0.6667, 0.241], ["N", 0.8333, 1.0, 0.241], ["N", 0.6667, 0.1667, 0.241], ["N", 0.8333, 0.5, 0.241], ["N", 0.0, 0.8333, 0.241], ["N", 1.0, 0.3333, 0.241], ["H", 0.3333, 1.0, 0.2633], ["H", 0.1667, 0.1667, 0.2633], ["H", 0.3333, 0.5, 0.2633], ["H", 0.5, 0.8333, 0.2633], ["H", 0.6667, 0.6667, 0.2633], ["H", 0.6667, 0.1667, 0.2633], ["H", 0.8333, 0.5, 0.2633], ["H", 0.0, 0.8333, 0.2633], ["H", 1.0, 0.3333, 0.2633], ["Al", 0.6549, 0.4854, 0.9462], ["Hf", 0.8975, 0.318, 0.8173], ["O", 0.8605, 0.5021, 0.8264], ["O", 0.6639, 0.4015, 0.6477], ["Al", 0.9969, 0.7357, 0.9346], ["Hf", 0.4964, 0.1572, 0.7174], ["O", 0.2911, 0.963, 0.8402], ["O", 0.8591, 0.1809, 0.6583], ["O", 0.2993, 0.9678, 0.9078], ["Hf", 0.9341, 0.7684, 0.7383], ["O", 0.5175, 0.7383, 0.8447], ["Hf", 0.7769, 0.2601, 0.9376], ["O", 0.7224, 0.1629, 0.8318], ["O", 0.2083, 0.3865, 0.9569], ["O", 0.6196, 0.4636, 0.8596], ["O", 0.2164, 0.4346, 0.7536], ["O", 0.7177, 0.679, 0.7009], ["O", 0.269, 0.6531, 0.9609], ["Hf", 0.3159, 0.8312, 0.937], ["O", 0.4355, 0.1783, 0.8709], ["Al", 0.9062, 0.3526, 0.676], ["O", 0.6988, 0.273, 0.8947], ["O", 0.9393, 0.3286, 0.9117], ["O", 0.707, 0.0595, 0.9163], ["O", 0.9464, 0.1915, 0.7984], ["O", 0.7617, 0.9663, 0.8592], ["O", 0.6027, 0.0631, 0.7087], ["O", 0.5211, 0.3532, 0.6986], ["O", 0.0073, 0.9964, 0.6533], ["Hf", 0.1102, 0.4877, 0.9332], ["O", 0.3209, 0.488, 0.6986], ["O", 0.8579, 0.6835, 0.7795], ["O", 0.9783, 0.4861, 0.6519], ["O", 0.7771, 0.8251, 0.7484], ["Al", 0.0032, 0.1427, 0.6735], ["O", 0.0906, 0.656, 0.9215], ["O", 0.8279, 0.1449, 0.9636], ["O", 0.3356, 0.9415, 0.6963], ["O", 0.9505, 0.4316, 0.9622], ["Hf", 0.7893, 0.153, 0.8774], ["O", 0.8759, 0.5749, 0.7235], ["O", 0.3713, 0.4987, 0.807], ["Al", 0.7648, 0.5801, 0.8395], ["O", 0.1497, 0.2884, 0.6521], ["O", 0.6899, 0.8394, 0.9624], ["Hf", 0.1886, 0.0515, 0.9317], ["O", 0.0131, 0.0252, 0.9583], ["O", 0.2156, 0.4448, 0.9017], ["O", 0.0047, 0.3875, 0.7088], ["O", 0.6533, 0.6112, 0.8156], ["Hf", 0.3303, 0.3156, 0.6813], ["Al", 0.9496, 0.6016, 0.7951], ["Al", 0.1601, 0.3911, 0.719], ["O", 0.4033, 0.0882, 0.7578], ["O", 0.3226, 0.1571, 0.9612], ["Al", 0.435, 0.6264, 0.6761], ["O", 0.5162, 0.5061, 0.9605], ["O", 0.1417, 0.8506, 0.9592], ["O", 0.3085, 0.1553, 0.6531], ["O", 0.5211, 0.9758, 0.6517], ["Hf", 0.2704, 0.9068, 0.7962], ["O", 0.714, 0.8867, 0.7963], ["O", 0.2899, 0.1339, 0.7098], ["Hf", 0.3058, 0.1624, 0.8363], ["O", 0.1299, 0.2283, 0.7028], ["O", 0.0179, 0.0594, 0.7517], ["Hf", 0.1244, 0.2622, 0.8775], ["O", 0.5327, 0.9706, 0.8673], ["O", 0.6956, 0.8375, 0.6525], ["O", 0.4517, 0.9122, 0.7996], ["O", 0.6706, 0.3438, 0.9605], ["O", 0.0088, 0.8715, 0.9115], ["O", 0.2037, 0.8479, 0.6498], ["Hf", 0.8539, 0.0506, 0.7683], ["Al", 0.3906, 0.0007, 0.8735], ["O", 0.2473, 0.2307, 0.91], ["Hf", 0.4768, 0.5333, 0.8424], ["Al", 0.6244, 0.7156, 0.7272], ["Hf", 0.1839, 0.9765, 0.6795], ["O", 0.3757, 0.3105, 0.7614], ["O", 0.9801, 0.2994, 0.855], ["Al", 0.7018, 0.7177, 0.7841], ["O", 0.7495, 0.8325, 0.9057], ["O", 0.3493, 0.696, 0.6548], ["Al", 0.353, 0.8538, 0.6662], ["O", 0.8096, 0.1769, 0.7478], ["O", 0.9274, 0.4454, 0.7779], ["Hf", 0.9172, 0.9125, 0.8748], ["O", 0.8375, 0.6833, 0.6546], ["O", 0.8298, 0.636, 0.9545], ["O", 0.3067, 0.3369, 0.8538], ["O", 0.2127, 0.0635, 0.7974], ["Hf", 0.6701, 0.9766, 0.6817], ["O", 0.4822, 0.5837, 0.891], ["O", 0.1008, 0.0776, 0.8576], ["Hf", 0.8415, 0.3668, 0.7389], ["Hf", 0.5998, 0.9332, 0.8258], ["Hf", 0.7233, 0.5005, 0.6844], ["Al", 0.5812, 0.3284, 0.8841], ["Hf", 0.2081, 0.1011, 0.7542], ["O", 0.4804, 0.2636, 0.8123], ["Hf", 0.376, 0.432, 0.9236], ["O", 0.7597, 0.3374, 0.6952], ["O", 0.8521, 0.9952, 0.6936], ["O", 0.1237, 0.7181, 0.7998], ["Hf", 0.8255, 0.9848, 0.9377], ["O", 0.1313, 0.8853, 0.7521], ["O", 0.4637, 0.9693, 0.9614], ["Al", 0.3697, 0.4682, 0.7703], ["O", 0.5392, 0.7713, 0.7012], ["O", 0.953, 0.1054, 0.8987], ["O", 0.4063, 0.7744, 0.909], ["O", 0.9972, 0.8606, 0.6979], ["Al", 0.843, 0.8307, 0.6743], ["O", 0.5516, 0.4031, 0.9154], ["O", 0.4659, 0.5063, 0.6549], ["O", 0.6357, 0.3047, 0.7497], ["Al", 0.4974, 0.2619, 0.7753], ["O", 0.8714, 0.7453, 0.8537], ["O", 0.5434, 0.6138, 0.7585], ["Hf", 0.5659, 0.7969, 0.8875]]}, "definitions": "The barrier for holes is the channel's valence edge less the insulator's, and that for electrons is the insulator's conduction edge less the channel's. By our own rule, the glass's valence edge passes over one filled level for every 20 anions, which in oxides usually puts it 0.2 to 0.7 eV under the highest, and with nitrogen can put it further. Its conduction edge passes over up to as many empty levels that are spread over fewer than ten atoms.", "run_times": ["r²SCAN and HSE06 on the channel's crystal (4 atoms): 11 s on 16 vCPUs (Intel Xeon).", "melt, quench and vibrations of the glass with PET-MAD, 6 runs (112 atoms): 1,629 to 2,533 s each on 4 vCPUs (AMD EPYC).", "r²SCAN relaxation of the glass in the DFT code, 6 runs (112 atoms): 223 to 724 s each on 16 vCPUs (AMD EPYC, Intel Xeon).", "levels of the glass in the DFT code, once with HSE06 and twice with dielectric-dependent PBE0, 6 runs (112 atoms): 414 to 774 s each on 16 vCPUs (AMD EPYC, Intel Xeon).", "melt and quench of the insulator on the channel with PET-MAD, 10 runs (289 atoms): 720 to 1,611 s each on 16 vCPUs (AMD EPYC, Intel Xeon).", "r²SCAN relaxation of the stack in the DFT code, 10 runs (379 atoms): 372 to 652 s each on 16 vCPUs (AMD EPYC, Intel Xeon)."]}